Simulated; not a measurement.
{"formula": "C10H14CuO4", "space_group": "P2_1/c", "property": "effective masses", "method": {"name": "r²SCAN+rVV10 without spin–orbit coupling or phonons, as the bare bands' conductivity masses, averaged over each edge's carriers at 300 K", "program": "The DFT code and BoltzTraP2 26.3.1"}, "notes": ["A carrier's mass is the harmonic mean over directions.", "The distance to the next band is the least at one k-point, among the states within 0.1 eV of the edge.", "A density-of-states mass is that of one band with both spins which would hold as many carriers.", "The moments are held in their order, which a real crystal may have lost at 300 K. Another order, even of nearly the same energy, can halve or double a heavy mass.", "Values are capped at 50 mₑ. A heavier mass is only rough, and the interpolation's noise can make it far too light.", "Coordinates of k are in the reciprocal axes of the conventional cell.", "The remaining notes are on the crystal's structure and ground state.", "r²SCAN binds monovalent Cu in oxides too weakly against divalent Cu and the metal, by about 0.1 eV for each Cu atom in our test against measurement. So it makes Cu₂O unstable against CuO and Cu, though the real one is stable.", "Without a U, the gap in r²SCAN+rVV10 of a compound with moments on an open d shell can be several times too narrow.", "r²SCAN+rVV10 can choose the wrong magnetic order, or give one to a crystal that really has none."], "caution": "Some of these results are doubtful; see the notes after them.", "values": {"electron_mass_mₑ": 47, "electron_masses_by_direction_mₑ": {"along b": 31, "at 18° from the normal to the bc plane": "over 50", "at 18° from c": "over 50"}, "electron_density_of_states_mass_mₑ": 10, "effective_density_of_conduction_states_at_300_K_per_cm3": 8.3e+20, "conduction_bottom_at": "Γ", "distance_to_the_next_conduction_band_of_its_spin_eV": 0.0, "distance_to_the_conduction_bottom_of_the_other_spin_eV": 1.13, "hole_mass_mₑ": 21, "hole_masses_by_direction_mₑ": {"along b": 11, "at 3° from the normal to the bc plane": 22, "at 3° from c": "over 50"}, "hole_density_of_states_mass_mₑ": 11, "effective_density_of_valence_states_at_300_K_per_cm3": 9.5e+20, "valence_top_at": "near k = (0.5, 0.36, 0)", "distance_to_the_next_valence_band_of_its_spin_eV": 0.0, "distance_to_the_valence_top_of_the_other_spin_eV": 0.23}, "structure": {"cell": {"a": 9.868, "b": 4.832, "c": 13.61, "beta": 129.94}, "sites": [["Cu", "2a", 0, 0, 0], ["H", "4e", 0.0548, 0.2173, 0.709], ["H", "4e", 0.2678, 0.5493, 0.8676], ["H", "4e", 0.2784, 0.781, -0.0274], ["H", "4e", 0.4028, 0.0328, 0.5335], ["H", "4e", 0.3899, 0.076, 0.8825], ["H", "4e", 0.3681, 0.2612, 0.7617], ["H", "4e", 0.4806, 0.5623, 0.3142], ["C", "4e", 0.0428, 0.0311, 0.6595], ["C", "4e", 0.1264, 0.0824, 0.4296], ["C", "4e", 0.1975, 0.5869, 0.1935], ["C", "4e", 0.2792, 0.5623, 0.9529], ["C", "4e", 0.3706, 0.0529, 0.7944], ["O", "4e", 0.1633, 0.1981, 0.9943], ["O", "4e", 0.2034, 0.6939, 0.6444]], "relaxed_in": "r²SCAN+rVV10", "starting_structure": "a measured one from the Crystallography Open Database"}, "ground_state": {"method": "r²SCAN+rVV10", "program": "dft", "energy_above_hull_meV_per_atom": 165, "magnetic_order": "ferromagnetic", "kind_of_order_is_decided_in_this_method": false}, "notes_on_the_results": {"notes": ["Electrons, whose edge lies at Γ: 31.4 mₑ along b, 53 at 18° from the normal to the bc plane and 72 at 18° from c, with a harmonic mean of 46.5. Their density-of-states mass, that of one band with both spins which would hold as many carriers as all their valleys do, is 10.3 mₑ. At the edge's own wavevector, the next band of its spin lies 0.05 eV higher. Among the states within 0.1 eV of the edge, that vertical distance falls to zero. The other spin's edge lies about 1.13 eV higher.", "Holes, whose edge lies at a point near k = (0.5, 0.36, 0): 11.1 mₑ along b, 21.8 at 3° from the normal to the bc plane and 130 at 3° from c, with a harmonic mean of 21.0. Their density-of-states mass, that of one band with both spins which would hold as many carriers as all their valleys do, is 11.3 mₑ. At the edge's own wavevector, the next band of its spin lies 0.07 eV lower. Among the states within 0.1 eV of the edge, that vertical distance falls to zero. The other spin's edge lies about 0.23 eV lower.", "HSE06 puts the valence top at Γ, so the holes' masses may differ from these.", "The gap of these bands, 1.70 eV, is well under HSE06's, 3.69, but HSE06 can overstate the gaps of such compounds, so either may be the nearer.", "The interpolation failed our checks on a uniform k-mesh of 108 points, so these masses are from one of 300, with any finer points near the band edges.", "A check of the slopes at some points suggests that the interpolation makes the electrons about 9% too heavy.", "The remaining notes are on the crystal's structure and ground state.", "Its volume ends 9% smaller and its cell's c ends 9% shorter than in the measured structure from which it began. The calculation leaves out thermal and zero-point expansion.", "The magnetic order is undecided, since the lowest states are too close to rank with confidence."], "on_the_method": {"known_error": "We have no test on magnets or on crystals of molecules or on bands as narrow as its electrons' and holes', whose masses depend strongly on the functional, and whose real carriers often hop as small polarons."}}, "run_times": {"this_property": ["r²SCAN+rVV10 single point with band energies, 11 runs (58 atoms, 80 k-points, spin-polarised): from 16 s (bands at 1 k-point) to 1.9 min (bands at 151 k-points) on 16 vCPUs, summing to 10 min.", "BoltzTraP2, band interpolation and Boltzmann transport, 2 runs (58 atoms, 8 bands): 3 s (146 irreducible k-points) and 8 s (631 irreducible k-points) on 4 vCPUs (AMD EPYC).", "Together these used 2.8 vCPU-hours."]}}